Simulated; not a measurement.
{"formula": "Sr5Nb4O15", "space_group": "P-3c1", "property": "the electronic and static permittivities, Born charges and optical vibrations at Γ", "method": {"name": "the dielectric response, starting from the crystal as relaxed in BLYP", "program": "our DFT code", "run_in": "BLYP", "as_run": ["Our DFT code calculated the response to a field and the vibrations at Γ by perturbation theory in BLYP, for the relaxed crystal."], "by_quantity": ["birefringence: BLYP, of the electrons alone, at long wavelengths; in size", "refractive index: BLYP, of the electrons alone, at long wavelengths"], "in_general": "Perturbation theory gives the electronic permittivity and, except in most magnets, the Born charges. Where it can't take the ground state's functional, another stands in. Harmonic vibrations give the ions' part. Against measurements, r²SCAN's electronic permittivity was typically 5% off (HSE06's 2%), at worst 31% high or 66% low, and the top frequency 3%. Across 120 crystals, r²SCAN's static permittivity was typically 4% off below 20, and 21% above. Our DFT code gives the electrons' response and force constants. A repeat uses VASP. Our own scripts take slopes where runs give only forces or Berry phases, impose symmetry and sum rules, find the modes, and apply Gonze and Lee's formulas."}, "notes": ["Our DFT code calculated the response to a field and the vibrations at Γ by perturbation theory in BLYP, for the relaxed crystal."], "caution": "Some of these results are doubtful; see the notes after them.", "values": {"electronic_permittivity": 4.74, "static_permittivity": null, "refractive_index": 2.177, "birefringence": 0.153, "lowest_optical_vibration_at_Γ_in_cm⁻¹": 19, "highest_vibration_at_Γ_without_the_longitudinal_shift_in_cm⁻¹": 791, "highest_vibration_at_Γ_with_the_longitudinal_shift_in_cm⁻¹": 792}, "structure": {"cell": {"a": 5.762, "c": 23.537}, "sites": [["Sr", "2a", 0, 0, 0.25], ["Sr", "4d", "1/3", "2/3", 0.0271], ["Sr", "4d", "1/3", "2/3", 0.3583], ["Nb", "4c", 0, 0, 0.0923], ["Nb", "4d", "1/3", "2/3", 0.1978], ["O", "6f", 0.4529, 0, 0.25], ["O", "12g", 0.0904, 0.3271, 0.4431], ["O", "12g", 0.1153, 0.3333, 0.6549]], "relaxed_in": "BLYP", "starting_structure": "a measured one from the Crystallography Open Database"}, "notes_on_the_results": {"notes": ["Electronic permittivity ε∞, with the ions held: 4.96 in the plane of a and b and 4.30 along c, with a mean of 4.74. Well below the gap and above the vibrations, the mean gives a refractive index of 2.177, and the birefringence is 0.153, with the lower index for a field along c.", "Born charges in e, as means over directions, with their range over an element's sites: Sr +2.36 to +2.99, Nb +5.91 to +7.28, O −2.96 to −2.37.", "The static permittivity is too unsure to count as a result. A polar vibration, at 19 cm⁻¹, is too near zero to tell whether the crystal would distort, since for such a vibration a real frequency under 35 cm⁻¹ can't be told from an imaginary one. As calculated, the static permittivity would be 1107 in the plane of a and b and 28.6 along c, with a mean of 747. The polar vibrations' mean frequency, weighted by what each adds and taken over inverse squares, is only roughly 20 cm⁻¹.", "Optical vibrations at Γ, without the longitudinal shift, run from 19 to 791 cm⁻¹, and number 141. The lowest one's kinetic energy is 78% O, 11% Sr and 11% Nb, and the highest one's 97% O. With the field that a long polar wave brings, the highest frequency in any direction is 792 cm⁻¹."], "on_the_method": {"caveats": ["The static permittivity is too unsure to count as a result. A polar vibration, at 19 cm⁻¹, is too near zero to tell whether the crystal would distort, since for such a vibration a real frequency under 35 cm⁻¹ can't be told from an imaginary one."]}}, "run_times": {"this_calculation": ["Our DFT code, BLYP DFPT Γ-point phonons, permittivity and Born charges with their ground state (48 atoms, 36 k-points, further k-points of its own for the field's response): 3.5 min on 16 vCPUs (AMD EPYC)."]}}